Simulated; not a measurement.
{"formula": "CsCoCl3", "space_group": "P6_3/mmc", "property": "band gap and magnetic moments under pressure", "method": {"name": "r²SCAN+U+rVV10 (U = 2.3 eV on Co), from cells of slightly less and more volume with the shape and atoms relaxed, at 0 K", "program": "dft", "known_error": "In our tests of r²SCAN on nine mostly stiff crystals without moments, the gap's dE/d ln V was on average 1.0 eV from the measured one and its dE/dP 7 meV per GPa, though a soft crystal's error per GPa can be many times that, and those tests say nothing of a magnet's slopes."}, "notes": ["The remaining notes are on the crystal's structure and ground state.", "In our tests on five chlorides and bromides, the gap in r²SCAN with a U was up to 1.5 eV too narrow.", "r²SCAN+U+rVV10 can choose the wrong magnetic order, or give one to a crystal that really has none."], "structure": {"cell": {"a": 7.157, "c": 5.947}, "sites": [["Cs", "2c", "1/3", "2/3", 0.25], ["Co", "2a", 0, 0, 0], ["Cl", "6h", 0.8424, 0.6848, 0.25]], "relaxed_in": "r²SCAN+U+rVV10 (U = 2.3 eV on Co)", "starting_structure": "a measured one from the Crystallography Open Database"}, "values": {"gap_slope_with_pressure_meV_per_GPa": -63.7, "gap_slope_with_log_volume_eV": 1.4, "least_direct_gap_slope_with_log_volume_eV": 1.36, "log_moment_slope_with_log_volume": 0.04, "hydrostatic_bulk_modulus_GPa": 21.9}, "ground_state": {"method": "r²SCAN+U+rVV10", "program": "dft", "energy_above_hull_meV_per_atom": 0, "band_gap_eV": 3.01, "magnetic_order": "antiferromagnetic"}, "notes_on_the_results": {"notes": ["With 2% less and more volume (steps of 0.02 in ln V), and the shape and atoms relaxed, in the same magnetic order, the pressure changes by +0.46 and −0.41 GPa, which is a bulk modulus of 21.9 GPa. Each 1% of volume changes a by 0.38% and c by 0.23%.", "The r²SCAN+U+rVV10 gap changes by −29 meV when squeezed and by +27 meV when stretched, so dE/d ln V is 1.40 eV and dE/dP is −63.7 meV per GPa.", "The least direct gap changes by −28 meV when squeezed and by +26 meV when stretched, so its dE/d ln V is 1.36 eV and its dE/dP is −62.0 meV per GPa.", "The integral of the spin density's size, which is 0.58 μB per atom, changes by −0.09% when squeezed and by +0.09% when stretched, so d ln m/d ln V is 0.04."]}, "run_times": {"this_property": ["r²SCAN+U+rVV10 relaxation in a fixed cell, 6 runs (20 atoms, 80 k-points, spin-polarised): from 24 s (1 step) to 46 s (3 steps) on 16 vCPUs (AMD EPYC), summing to 3.6 min.", "r²SCAN+U+rVV10 single point with band energies, 3 runs (20 atoms, 80 k-points, spin-polarised): from 22 s to 32 s (both of those: bands at 25 k-points) on 16 vCPUs (AMD EPYC), summing to 79 s.", "Together these used 78 vCPU-minutes."]}}